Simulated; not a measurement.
{"formula": "Ca2CoRhN2", "space_group": "Pmmm", "property": "band gap", "method": {"name": "HSE06, without phonons or spin–orbit coupling", "program": "dft", "known_error": "In our tests HSE06 left no gap in two magnets that are measured to have one of about 1 eV or more."}, "notes": ["The calculation keeps the crystal's symmetry, so it could miss a gap that needs orbitals or charges to order, or atoms to pair.", "The remaining notes are on the crystal's structure and ground state.", "r²SCAN can give a metal moments that are too large, or that the real one lacks, and can choose the wrong order."], "caution": "The crystal's structure or ground state is in some doubt; see the notes after the results.", "structure": {"cell": {"a": 3.557, "b": 3.74, "c": 7.014}, "sites": [["Ca", "2q", 0, 0, 0.2493], ["Co", "1f", 0.5, 0.5, 0], ["Rh", "1h", 0.5, 0.5, 0.5], ["N", "1d", 0.5, 0, 0.5], ["N", "1e", 0, 0.5, 0]], "relaxed_in": "r²SCAN", "starting_structure": "a calculated one from the Open Quantum Materials Database"}, "values": {"band_gap_eV": 0.0}, "ground_state": {"method": "r²SCAN", "program": "dft", "energy_above_hull_meV_per_atom": 1, "band_gap_eV": 0.0, "magnetic_order": "antiferromagnetic"}, "notes_on_the_results": {"notes": ["The remaining notes are on the crystal's structure and ground state.", "Without a U, r²SCAN may turn an insulating nitride with moments into a metal: in our tests HSE06 opened a gap of over 0.3 eV in 12 of 40 such metals."]}, "run_times": {"this_property": ["HSE06 single point with band energies, 2 runs (12 atoms, 108 k-points, bands at 8 k-points, spin-polarised): 7.2 to 10 min each on 16 vCPUs (AMD EPYC).", "PBEsol+U single point, 2 runs (12 atoms, 16 k-points, spin-polarised): 8 to 9 s each on 4 vCPUs (AMD EPYC).", "PBEsol+U search for the lowest filling of the orbitals (12 atoms, 16 k-points, spin-polarised, light settings): 20 s on 4 vCPUs (AMD EPYC).", "Together these used 4.6 vCPU-hours."]}}